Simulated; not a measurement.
{"formula": "LaCu2ZnAl", "space_group": "I-4m2", "property": "Bader charges", "method": {"name": "r²SCAN, with Bader's analysis of the density", "program": "our DFT code", "known_error": "In our tests on over 100 crystals, our DFT code's and VASP's mean charges of an element differed by 0.01 e in the median, and by about 0.3 e at most, in perchlorates, where our DFT code's match a calculation with all the electrons."}, "notes": ["A Bader charge is not an oxidation state: in a salt it's usually smaller, and in an alloy it also counts how the atoms share the space.", "Our own script averages the atoms' charges, and gives any maximum of the density on a bond between two like atoms of a non-metal or metalloid to those atoms.", "Electrons between the atoms, as in an electride, count as an atom's unless the density has a maximum there."], "structure": {"cell": {"a": 4.161, "c": 10.624}, "sites": [["La", "2a", 0, 0, 0], ["Cu", "4e", 0, 0, 0.3819], ["Zn", "2c", 0, 0.5, 0.25], ["Al", "2d", 0, 0.5, 0.75]], "relaxed_in": "r²SCAN", "starting_structure": "a calculated one from the Alexandria database"}, "values": {"mean_charges_e": {"La": 1.51, "Cu": -1.12, "Zn": -0.2, "Al": 0.93}, "mean_basin_volumes_Å3": {"La": 22.2, "Cu": 20.1, "Zn": 16.8, "Al": 12.8}}, "ground_state": {"method": "r²SCAN", "program": "our DFT code", "energy_above_hull_meV_per_atom": 59, "magnetic_order": "none"}, "run_times": {"this_property": ["Our DFT code, r²SCAN single point with Bader charges (5 atoms, 972 k-points): 22 s on 4 vCPUs (AMD EPYC)."]}}